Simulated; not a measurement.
{"formula": "Cu2ZnGeTe3S", "space_group": "Cm", "property": "point defect", "of": {"defect": "S vacancy"}, "method": {"name": "r²SCAN+rVV10 supercell at one k-point, searched from several starting structures in PBEsol, corrected for its size, and set against HSE06's band edges", "program": "VASP 6.6.1, with our DFT code for the band edges and the permittivity, and pydefect 0.10.1 for the correction", "known_error": "Seven anion vacancies' levels were 0.6 eV from measured ones on average; formation energies were 0.5 eV off for Schottky and Frenkel pairs, nearly all in halides, and a like calculation of neutral oxygen vacancies was 0.8 eV off; those tests had no host whose gap r²SCAN closes."}, "notes": ["The remaining notes are on the crystal's structure and ground state.", "r²SCAN+rVV10 puts Cu's and Ag's filled d levels too high, so such a compound's gap is typically 0.6 to 1.1 eV too narrow, and can close."], "caution": "Some of these results are doubtful; see the notes after them.", "values": {"host_band_gap_eV": 0.49, "stable_charges": [0], "transition_levels": [], "formation_energy_with_fermi_level_at_valence_band_top_eV": {"0": 1.5, "-1": 2.15, "-2": 3.13}, "formation_energy_with_fermi_level_in_mid_gap_eV": 1.5, "growth_for_these_energies": {"favours_the_defect": "most", "chemical_potentials_from_elements_at_0_K_eV": {"S": -1.02}, "in_equilibrium_with": ["the phases into which the crystal would decompose, in its place", "elemental Ge", "solid GeTe from Alexandria", "solid ZnS from the Materials Project", "solid ZnTe from the Materials Project"]}, "opposite_growth": {"chemical_potentials_from_elements_at_0_K_eV": {"S": -0.63}, "in_equilibrium_with": ["the phases into which the crystal would decompose, in its place", "elemental Te", "solid GeTe from Alexandria", "solid Cu₃GeTe₄ (structure by analogy)", "solid Cu₅Ge₂S₇ (structure by analogy)"], "adds_to_formation_energy_eV": 0.39}}, "structure": {"cell": {"a": 8.185, "b": 8.263, "c": 7.051, "beta": 124.96}, "sites": [["Cu", "4b", 0, 0.2235, 0], ["Zn", "2a", 0.4655, 0, 0.4591], ["Ge", "2a", 0.0059, 0, 0.4673], ["Te", "2a", 0.613, 0, 0.2034], ["Te", "4b", 0.1221, 0.2503, 0.7407], ["S", "2a", 0.112, 0, 0.2246]], "relaxed_in": "r²SCAN+rVV10", "starting_structure": "a calculated one from the Open Quantum Materials Database"}, "ground_state": {"method": "r²SCAN+rVV10", "program": "our DFT code", "energy_above_hull_meV_per_atom": 61, "magnetic_order": "none"}, "notes_on_the_results": {"notes": ["Charges from +2 to −2 were calculated, in a supercell of 48 atoms whose images lie 10.9 Å apart. There, at one mean-value k-point, away from Γ, VASP relaxed twelve defect structures with PBEsol, and then, with r²SCAN+rVV10, the best at each charge that the defect held. A relaxation stops, often at its first step in the second functional, once it is predicted to gain under 4 meV more in the first or 8 meV in the second, and that gain is counted. One that runs out of steps may have up to 50 meV left. The size correction (after Kumagai and Oba) uses a static permittivity of 10.8 to 11.8 by axis, from our DFT code's perturbation theory with r²SCAN. That functional gives this crystal next to no gap, so the permittivity is a rough one, from a coarse k-mesh that avoids the points of high symmetry, and with the response to a field in HSE06.", "Aligned by the mean electrostatic potential, HSE06's valence-band top lies 0.41 eV below r²SCAN+rVV10's, and its conduction-band bottom 0.11 eV above r²SCAN+rVV10's, whose bands overlap by 0.03 eV with the supercell's settings. Since its bands meet or nearly do, r²SCAN+rVV10's edges needn't be the same states as HSE06's, so whatever rests on them is rough. Spin–orbit coupling is left out, and may narrow that gap by up to a few tenths of an eV. Unless it is said below, a deep level stays put while those edges move, so its depth changes by that edge's shift.", "The defect is neutral at every Fermi level, with no level in the gap. No negative state was found to be stable in the gap (though the crossing (0/−1) lies only 0.16 eV inside the conduction band).", "At a charge of 0, its 2 nearest Cu (at first 2.26 Å away) move about 0.7 Å inwards, its nearest Ge (at first 2.32 Å away) moves about 0.45 Å inwards, and its nearest Zn (at first 2.37 Å away) moves about 0.6 Å inwards.", "These energies put the crystal 61 meV per atom above its competing phases of other formulas, so it is taken as level with them, which narrows the chemical potentials' range or fixes them.", "No growth is in equilibrium with so unstable a crystal. Its own atoms' chemical potentials are on average 0.06 eV higher than those that are used, and one element's may be many times that, which would shift the formation energies, but not the levels."]}, "run_times": {"this_property": ["Our DFT code, r²SCAN single point, 2 runs (8 atoms): 25 s (60 k-points) and 35 s (200 k-points) on 4 vCPUs (Intel Xeon).", "Our DFT code, r²SCAN single point with band energies, 4 runs (8 atoms): from 14 s (100 k-points, bands at 4 k-points) to 1.8 min (128 k-points, bands at 1,053 k-points) on 4 vCPUs (Intel Xeon), summing to 3.5 min.", "Our DFT code, HSE06 single point with band energies, 2 runs (8 atoms, 75 k-points): 76 s (bands at 5 k-points) and 1.9 min (bands at 3 k-points) on 16 vCPUs (AMD EPYC).", "Our DFT code, HSE06 single point (8 atoms, 75 k-points): 72 s on 16 vCPUs (AMD EPYC).", "Our DFT code, r²SCAN DFPT permittivity and Born charges with their ground state, stopped by an error (8 atoms, 45 k-points): 2.6 min on 16 vCPUs (AMD EPYC).", "Our DFT code, HSE06 DFPT permittivity and Born charges with their ground state (8 atoms, 45 k-points): 14 min on 16 vCPUs (AMD EPYC).", "Our DFT code, r²SCAN DFPT Γ-point phonons with their ground state (8 atoms, 45 k-points): 30 min on 4 vCPUs (AMD EPYC 9R45).", "pydefect, finite-size charge corrections, 11 runs: 2 to 3 s each on 4 vCPUs (AMD EPYC), summing to 28 s.", "Its runs, timed or not, include those on the perfect crystal, and any on an element, but not those behind its hull of competing phases."]}}